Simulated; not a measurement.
{"formula": "Mg5InSn2", "space_group": "Immm", "property": "plasma frequency and Fermi velocity", "method": {"name": "r²SCAN", "program": "The DFT code and BoltzTraP2 26.3.1", "known_error": "In our tests on 28 metals, its plasma frequencies missed the measured ones by 13% in the median and were mostly too high, most of all in the magnets Fe and FeSn, at 1.7 and 2.6 times the measured."}, "notes": ["BoltzTraP2 interpolated the bands from 1319 irreducible k-points. The sums over the Fermi surface are at 300 K, without spin–orbit coupling. The plasma frequency is Drude's, unscreened. All electrons are taken to have one mean free path λ, which isn't calculated. Correlations that make electrons heavier are left out."], "values": {"plasma_frequency_eV": 6.07, "rms_fermi_velocity_1e5_m_per_s": 10.2, "resistivity_times_mean_free_path_1e-16_ohm_m2": 14.5, "lowest_plasma_frequency_eV": 5.17, "highest_plasma_frequency_eV": 6.81, "resistivity_times_mean_free_path_along_best_axis_1e-16_ohm_m2": 11.8, "resistivity_times_mean_free_path_along_worst_axis_1e-16_ohm_m2": 19.3}, "structure": {"cell": {"a": 3.389, "b": 8.759, "c": 12.813}, "sites": [["Mg", "2a", 0, 0, 0], ["Mg", "8l", 0, 0.2593, 0.376], ["In", "2d", 0.5, 0, 0.5], ["Sn", "4i", 0, 0, 0.2358]], "relaxed_in": "r²SCAN", "starting_structure": "a calculated one from the Alexandria database"}, "ground_state": {"method": "r²SCAN", "program": "dft", "energy_above_hull_meV_per_atom": 159, "magnetic_order": "none"}, "notes_on_the_results": {"notes": ["The plasma frequency is 6.81 eV along a, 6.11 along c and 5.17 along b, with a root mean square of 6.07. On their own k-mesh, these sums have 0.32 states per eV and atom at the Fermi level.", "The resistivity times λ is 11.8 × 10⁻¹⁶ Ω m² along a, 14.0 along c and 19.3 along b, with a harmonic mean of 14.5."]}, "run_times": {"this_property": ["r²SCAN single point with band energies (8 atoms, 225 k-points, bands at 78 k-points): 14 s on 4 vCPUs (AMD EPYC).", "r²SCAN single point with band energies, 6 runs (8 atoms, 225 k-points): from 7 s (bands at 192 k-points) to 19 s (bands at 1,319 k-points) on 16 vCPUs, summing to 72 s.", "BoltzTraP2, band interpolation and Boltzmann transport, 4 runs (8 atoms, 5 bands): from 11 s (192 irreducible k-points) to 22 s (1,319 irreducible k-points) on 4 vCPUs (Intel Xeon), summing to 61 s.", "Together these used 24 vCPU-minutes."]}}